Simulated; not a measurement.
{"film": "amorphous InGaZnO₄ of low density (4.75 g/cm³)", "defect": "one added H", "method": "Plane-wave PAW DFT in VASP 6.6.1, with the potentials In_d, Ga_d_GW, Zn, O and H, at 450 eV, in a periodic amorphous cell of about 72 metal atoms, made self-consistent at the one k-point (¼, ¼, ¼). Each run begins with a rough one in PBEsol, which in a charged cell gives a BRMIX warning, as it starts from neutral atoms. Every run is a single point at a structure that r²SCAN relaxed in our DFT code, in a cell that a learned potential had quenched. A defect's structure is a minimum from a search about one site. It needn't be the lowest there, nor its charge the stable one. The cell has one defect for about 100 O, and a uniform background cancels any charge. Its O are matched to the perfect film's by the least movement, which also names any vacant site, and a distance from the defect is from the nearest of that site and its H. r²SCAN and LAK are meta-GGAs, and HSE06 is a screened hybrid. A quadrupole coupling, as NMR sees it, is C_Q = eQV_zz/h, where V_zz is the largest principal value in size of the electric field gradient at the nucleus, with the atoms at rest and no spin. η is that tensor's asymmetry, from 0 to 1, and near 1 the sign of C_Q means little. Q is 2.85783 for ²H, −25.58 for ¹⁷O, 772 for ¹¹⁵In, 107 for ⁷¹Ga and 122 for ⁶⁷Zn, in mb (Pyykkö, Mol. Phys. 116, 1328, 2018), the last good to 8%. The cores are frozen, so their polarisation is left out. The atoms described are any H, any hydroxyl's O, the nearest metal to any H on metal and, where electrons are trapped, the nearby metal or pair of metals whose spheres gain most s electrons in r²SCAN. Beside an H, those must also match the metals that hold the electrons in our DFT code. If that leaves no O or no metal, the most changed one is added, which is that within 4 Å whose 1s level the defect moves most, up or down. In, Ga and Zn count as bonded to O within 2.65, 2.35 and 2.5 Å, and to H within 2.45, 2.2 and 2.25, and H to O within 1.3.", "film's_making": "The film is modelled by 8 cubic, periodic and stoichiometric cells of 168 atoms, with no surface and no hydrogen of their own. A learned potential cooled each from a melt, at 10 K/ps from 1,900 to 700 K, in a swollen box that it then released, which left it less dense, with wider voids. r²SCAN relaxed the cells to zero pressure, though a cube keeps a shear stress of about 1 GPa, and aged them: it put a vacancy (neutral, and +2) or a proton at each O, or a hydride beside each metal atom, relaxed, undid that and relaxed again, and kept any form that was over 0.04 eV lower with no O–O or metal–metal bond. A wider search can still find lower ones. A sputtered or ALD film isn't made so, and its structure may differ.", "known_errors": "Against PySCF's r²SCAN with all electrons in 11 small molecules, the gradients at In, Ga and Zn were on average 10 to 12% too small with the usual potentials, and 2 to 4% with semicore ones, which free the next s and p shells. With either they were about 4% too small at O, and 3% too large at H. In four cells of amorphous InGaZnO₄, semicore potentials raised In's by 10%, Ga's by 9% and Zn's by 4%. No value here is corrected for that. In five defects' cells with the usual potentials, a cutoff of 600 eV or four k-points moved an element's in r²SCAN by under 1% on average. No larger cell was tried, and no second code has repeated a film.", "lab_check": "Against seven measured couplings of Zn, Ga and O in crystalline oxides and hydroxides, r²SCAN's median miss was 20%, which misses our bar of 15%, LAK's 20% and HSE06's 18%. r²SCAN's were 20 to 26% too small at three Ga, 43% at the one Zn, and up to 17% too large at three O. With semicore potentials, which we tried afterwards, its median miss was 18%. We found none at In or H, or in a film.", "series": "Quadrupole couplings: added H atoms in amorphous InGaZnO₄ of low density (4.75 g/cm³)", "cell": {"name": "cell 3, site 92", "atoms_with_no_defect": "In24 Ga24 Zn24 O96", "side_Å": 13.65, "film's_density_g/cm³": 4.75}, "charge": "+1", "hydrogen_is": "a hydroxyl", "atoms_within_4_Å_of_the_defect_or_described_below,_by_their_numbers_in_this_cell,_xyz_in_Å": "H 168: 0.00 0.00 0.00; O 125: 0.21 -0.95 0.02; In 5: -1.68 -1.81 -0.72; O 122: -2.06 0.11 -1.62; In 23: 1.03 -1.39 1.98; O 84: 1.65 1.95 -0.77; Ga 32: 2.76 0.50 -0.38; O 92: 2.56 -0.14 1.36; O 117: -2.88 -1.11 0.89; O 158: -0.46 -0.62 3.19; Zn 70: 0.87 1.86 -2.66; O 124: -0.75 -2.04 -2.66; In 22: 1.48 -1.49 -2.84; O 167: 2.94 -0.23 -2.03; Zn 58: -2.30 -0.79 2.66; Zn 63: -1.37 -0.29 -3.33; O 118: 0.52 0.20 -3.72; O 77: -1.04 -3.80 -0.15", "nuclei": [{"nucleus": "²H of atom 168", "is": "a hydroxyl's H", "neighbours_(and_how_many_O_each_metal_has)": "nearest O at 0.970 and 2.62 Å; its O has In at 2.18 Å (5 O), In at 2.20 Å (6 O)", "C_Q_MHz": {"r²SCAN": 0.292, "LAK": 0.293, "HSE06": 0.294}, "η": {"r²SCAN": 0.03, "LAK": 0.03, "HSE06": 0.03}}, {"nucleus": "¹⁷O of atom 125", "is": "a hydroxyl's O", "neighbours_(and_how_many_O_each_metal_has)": "In at 2.18 Å (5 O), In at 2.20 Å (6 O); H at 0.970 Å", "from_the_defect_Å": 0.97, "in_the_perfect_film": "In at 2.12 Å (5 O), In at 2.19 Å (5 O), In at 2.38 Å (5 O)", "moved_from_there_Å": 0.72, "in_the_perfect_film_in_r²SCAN": {"C_Q_MHz": 5.68, "η": 0.35}, "C_Q_MHz": {"r²SCAN": -6.5, "LAK": -6.78, "HSE06": -6.47}, "η": {"r²SCAN": 0.45, "LAK": 0.36, "HSE06": 0.5}}, {"nucleus": "⁷¹Ga of atom 32", "is": "the most changed metal within 4 Å", "neighbours": "O at 1.82, 1.86, 1.87 and 1.89 Å; nearest metal In at 2.96 Å", "from_the_defect_Å": 2.83, "in_the_perfect_film": "O at 1.83, 1.86, 1.86 and 1.93 Å; nearest metal In at 2.99 Å", "moved_from_there_Å": 0.13, "in_the_perfect_film_in_r²SCAN": {"C_Q_MHz": 22.7, "η": 0.94}, "C_Q_MHz": {"r²SCAN": -20.3, "LAK": -20.4, "HSE06": -21.2}, "η": {"r²SCAN": 0.8, "LAK": 0.8, "HSE06": 0.78}}], "other_atoms_within_4_Å": {"columns": "the atom (and its neighbours), its distance from the defect in Å, C_Q in MHz in the perfect film in r²SCAN, the same here in r²SCAN, LAK and HSE06, and η here in r²SCAN", "rows": ["In 5 (6 O, was 5 O) 2.57 -39 146 146 155 0.15", "O 122 (In2Zn) 2.62 -3.24 3.30 2.95 3.49 0.66", "In 23 (5 O) 2.63 195 -144 -141 -150 0.90", "O 84 (Ga2Zn) 2.67 5.73 5.17 4.83 5.31 0.29", "O 92 (In2Ga) 2.91 4.95 5.16 4.59 5.46 0.16", "O 117 (InGaZn) 3.21 4.91 4.90 4.51 5.13 0.22", "O 158 (InZn3) 3.28 -2.67 2.17 1.76 2.38 0.67", "Zn 70 (4 O) 3.36 11.4 10.6 11.0 10.9 0.27", "O 124 (In3Zn, was In2Zn) 3.44 -3.10 2.41 2.24 2.57 0.94", "In 22 (5 O) 3.53 -366 -316 -311 -335 0.85", "O 167 (InGaZn) 3.58 5.02 5.83 5.51 5.97 0.12", "Zn 58 (4 O) 3.61 27.1 26.6 27.0 27.2 0.84", "Zn 63 (4 O) 3.61 21.9 -20.8 -21.0 -21.9 0.71", "O 118 (In2Zn2) 3.76 2.29 2.54 2.46 2.62 0.83", "O 77 (In2Ga) 3.94 5.92 5.03 4.61 5.25 0.37"]}, "run_times": ["r²SCAN ground state, with core levels and field gradients, in VASP, 2 runs (168 to 169 atoms): 831 to 928 s each on 16 vCPUs (AMD EPYC, Intel Xeon).", "LAK ground state, with core levels and field gradients, in VASP (169 atoms): 1,194 s on 16 vCPUs (AMD EPYC).", "HSE06 ground state, with core levels and field gradients, in VASP (169 atoms): 3,915 s on 16 vCPUs (AMD EPYC)."]}